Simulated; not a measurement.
{"fragment": "W", "formula": "W", "covered_by": "CH*, 6 in the cell, or 4.8 a nm²", "face": "tetragonal WSi₂(112)", "about": "Part of a network of reactions for the thermal atomic layer deposition of WSi2 on itself. The slab was cut from the crystal at rev-vdW-DF2's lattice (a = 3.226, c = 7.858 Å), and is 8.4 Å thick, with its lowest 57% of atoms held and Si outermost. In rev-vdW-DF2 it had the lowest surface energy of 19 endings of 9 low-index faces that aren't polar, each in its smallest cell, at chemical potentials midway between those of the film's equilibria with its two neighbouring solids. In rev-vdW-DF2's tests of this slab with Cl, CO and an adatom, a finer k-mesh than the energies' moved an energy of adsorption by up to 0.005 eV (0.3%), a wider cell (where the site was the same) by 0.04 eV (2.4%), and more held layers by 0.09 eV (5.5%), where the percentages are of those energies' mean size. Its outer atoms shift off their symmetric places, in patterns that lie within 0.02 eV a cell of one another. The film is taken to be this form of the crystal, though it may grow in another, or be amorphous.", "method": "Plane-wave PAW DFT in our DFT code. rev-vdW-DF2 made the structures and vibrations, from starts that learned potentials proposed, and r²SCAN+rVV10, optB88-vdW and RPBE are single points on those structures. optB88-vdW is close kin to rev-vdW-DF2, so their agreement shows little. RPBE has no dispersion, so it binds large fragments too weakly, to the slab and to each other. A star marks what is adsorbed. Energies are electronic, with no zero-point energy unless they say so. PET-MAD ran with D3 dispersion. The slab is W24Si60, with its lowest 48 atoms held, in a cell of 1.24 nm² by 25 Å, with a dipole correction. Its k-mesh is 2×2 shifted for structures and 3×3 for energies, which are extrapolated from a Gaussian smearing of 0.2 eV. Each energy had a search for lower electronic states. rev-vdW-DF2's also tested for a magnet, and the other methods have spin only where it found one. In a bond or a structure the slab's atoms are marked (s) and the layer's (l), and z is from the slab's highest atom under the layer alone. Atoms count as bonded within 1.22 times the sum of their covalent radii plus 0.1 Å, and hollows of different stacking aren't told apart. Wavenumbers are with the slab held still, so by the reduced mass the stretch of a bond to one of its atoms is too low, by up to about half where that atom is much the lighter. The layer is held still too, so the stretch of a heavy atom's bond to one of its light atoms can be several times too low. The layer's copies are spectators, and whatever the equation names is added to them. Every structure has that same count, which stay whole on the slab but are arranged anew, and its energy is taken against the layer alone, as its own search arranged it, which needn't be the lowest way. What is added can squeeze the spectators into the rest of a small cell, which can cost more than on a wide face at this coverage. Only a metal atom that is added, bare or in a complex, may bond to spectators, and not if one of its ligands is their like. Any other bond to one counts as another species, and so as another step. Whether such a layer would form, or last at a process's temperature, isn't tested here.", "the_layer_alone_in_rev-vdW-DF2": {"copies_by_their_bonds": {"C to 2 Si and 1 W": 4, "C to 3 Si": 2}, "it_rebuilds_the_face": "It moves atoms of the slab by up to about 1.0 Å."}, "known_errors": ["Against 9 binding energies of H, O and small molecules on Ru, Rh and Ir, derived from measurements, the mean absolute error was 0.33 eV (29% of the mean size) in rev-vdW-DF2, 0.49 (43%) in r²SCAN+rVV10, 0.33 (29%) in optB88-vdW and 0.29 (25%) in RPBE. In rev-vdW-DF2, all of them were too strong. RPBE's error is mostly that of NH₃ and two alkanes, which it binds too weakly or not at all. In rev-vdW-DF2, 7 differences between them of over 0.2 eV (0.61 on average) were 25% off, and 100% had the right sign. So rev-vdW-DF2 missed our pass mark (0.2 eV and 25%, with differences under 50% off and 85% right in sign). Trends between faces are barely tested. No measured case had a halogen, a precursor or a large ligand, or was on Mo or a compound.", "That check is of clean faces. Among spectators only two values were checked, water's binding among O on Ru and CO's barrier to burning among O on Rh (with 0.44 of a layer, against the measured 0.5), and the mean absolute error was 0.18 eV (20% of the mean size) in rev-vdW-DF2, 0.33 (37%) in r²SCAN+rVV10, 0.18 (21%) in optB88-vdW and 0.27 (30%) in RPBE. These are too few for a pass.", "A lower arrangement may exist. A fragment that is no step's reactant has seldom had such a start.", "Of 161 random states and tops on covered faces, a search twice as long from another seed found one lower by over 0.1 eV for 29 (18%), by 1.12 eV at most, and only a higher one for 25. It found one for 1 of the 2 that had none.", "In 14 random cases with no spin in the narrower cells, VASP's r²SCAN+rVV10 gave the saddles' heights over their two ends within 0.008 eV of this program's on average (1.0% of their mean size), and 0.04 eV at worst."], "search": "The learned potential PET-MAD relaxed 118 starts, and then 64 changes to the lowest. Another learned potential relaxed the lowest again. DFT relaxed 2 of the proposed structures.", "reaction": "W(solid) → W*", "its_energy_eV": {"covered": {"rev-vdW-DF2": 1.15, "r²SCAN+rVV10": 1.19, "optB88-vdW": 1.26, "RPBE": 0.99, "range": "0.27 eV, 24% of their mean size (0.11 eV without RPBE)", "signs": "agree"}, "clean": {"rev-vdW-DF2": 1.45, "r²SCAN+rVV10": 1.53, "optB88-vdW": 1.44, "RPBE": 1.31}}, "rise_from_the_clean_face_eV": {"rev-vdW-DF2": -0.3, "r²SCAN+rVV10": -0.34, "optB88-vdW": -0.18, "RPBE": -0.32, "range": "0.16 eV, 56% of their mean size (0.16 eV without RPBE)", "signs": "agree"}, "in_rev-vdW-DF2": {"bonded": "W to 5 Si and 2 W; W to a spectator's C (×2)", "bonded_on_the_clean_face": "W to 5 Si and 2 W", "bonds_to_the_slab_Å": {"W1–Si(s)": [2.47, 2.51, 2.56, 2.63, 2.64], "W1–W(s)": [3.07, 3.21]}, "bader_charge_e": 0.8, "work_function_eV": {"the_layer_alone": 4.04, "with_it": 4.14}, "wavenumbers_cm-1": "153 170 233", "to_the_nearest_spectators_Å": ["W1–C(l) 1.88", "W1–C(l) 2.26", "W1–C(l) 4.03"], "structure_Å": "W1 0.00 0.00 0.30; Si(s) -0.13 0.05 -2.26; W(s) -0.94 2.43 -1.57; W(s) 2.29 -0.78 -1.59; Si(s) 1.40 1.96 -0.79; Si(s) -1.70 -1.59 -0.91; Si(s) -2.31 0.90 -0.07; Si(s) 0.59 -2.34 -0.22; C(l) -1.27 0.32 1.65; C(l) 2.17 0.61 0.24; C(l) -0.92 3.92 0.21"}, "run_times": ["a search for a fragment's layers with the learned potential PET-MAD (120 atoms): 2,412 s on 16 vCPUs (AMD EPYC).", "anneals by molecular dynamics, and relaxations with a learned potential, and not DFT (96 atoms): 103 s on one shared H100.", "relaxations with a learned potential, and not DFT, 2 runs (96 to 97 atoms): 1 to 2 s each on one shared H100.", "rev-vdW-DF2 relaxation of a slab in our DFT code, 7 runs (96 to 97 atoms): 89 to 233 s each on 16 vCPUs (AMD EPYC, Intel Xeon).", "rev-vdW-DF2 single point on a slab in our DFT code, with a search for lower electronic states, 3 runs (96 to 97 atoms): 31 to 376 s each on 16 vCPUs (AMD EPYC).", "a search for a fragment's poses with the learned potential PET-MAD (85 atoms): 84 s on 16 vCPUs (AMD EPYC).", "a search for a fragment's poses among spectators with the learned potential PET-MAD (97 atoms): 779 s on 16 vCPUs (Intel Xeon).", "r²SCAN+rVV10 single point on a slab in our DFT code, with a search for lower electronic states, 2 runs (96 to 97 atoms): 144 to 240 s each on 16 vCPUs (AMD EPYC, Intel Xeon).", "optB88-vdW single point on a slab in our DFT code, with a search for lower electronic states, 2 runs (96 to 97 atoms): 61 to 107 s each on 16 vCPUs (AMD EPYC, Intel Xeon).", "RPBE single point on a slab in our DFT code, with a search for lower electronic states, 2 runs (96 to 97 atoms): 56 to 110 s each on 16 vCPUs (AMD EPYC, Intel Xeon).", "rev-vdW-DF2 force constants of an adsorbate by finite differences in our DFT code (97 atoms): 81 s on 16 vCPUs (AMD EPYC)."]}